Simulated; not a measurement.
{"material": "amorphous SiO₂/largely crystalline HfO₂ with an oxide layer of 50% Bi and 50% Rb", "family": "dipole layers between amorphous silica and largely crystalline hafnia", "design": {"dopant": "Rb", "codopant": "Bi", "share": 50}, "added_cations_1e14_per_cm2": {"Bi": 3.63, "Rb": 3.63}, "method": "Learned potentials made this structure. NEP89 quenched the two films, and PET-MAD relaxed them, and then, with every mass set to 25 u, melted the middle of the stack at 5000 K, held it at 3200 K for 4.5 ps, cooled it to 1400 K in 9 ps and then to 100 K, and relaxed it. r²SCAN at 500 eV (PAW, Γ point, dipole correction) then relaxed it for up to 12 steps, towards 0.12 eV/Å. Atoms tagged 0 stayed where the potentials put them, and those tagged 2 moved as one body. The undoped stacks' and crystalline oxides' values were calculated beforehand in the DFT code, with the same PAW files. A threshold shift is the vacuum step of a blank, which is the same stack with a layer of HfO₂, less this stack's.", "check_against_measurements": "This method missed its check: for six elements, differences between mean shifts were 0.32 V off, where 0.25 was allowed and predicting no change gives 0.44. That supports a large change's direction, and not its size. The other quantities are unchecked. No measured shift was compared for Bi. No measured shift was compared for Rb.", "limits": "There is no silicon channel, gate metal or fixed charge, and the layer was put at the interface by hand. The potentials have no explicit long-range electrostatics. PET-MAD's energies favour large dipoles more than r²SCAN's do, so it probably exaggerates differences between layers. The slab's free faces can set its gap. The melt's height is fixed by an assumed volume for each oxide, which the added thickness mostly repeats.", "note": "This is one small glass. Its step scatters from glass to glass by 0.6 to 1.2 V, depending on the layer, so only the mean of many is a prediction. A state's shares are as the DFT code divides it among the atoms, and another division would give other shares.", "zero_of_the_shifts": "The blank only adds HfO₂ to HfO₂, which should shift nothing, yet its vacuum step lies 0.26 ± 0.05 V from that of the stack with no layer, for an unknown cause. So the zero of these shifts is unsure by about that much, and those from the blank were mostly more negative than the measured ones.", "threshold_shift_of_all_cells_V": {"mean": -1.422, "standard_error": 0.084, "cells": 125, "mean_from_the_stack_with_no_layer": -1.171}, "r2SCAN": {"vacuum_step_hafnia_less_silica_eV": 1.355, "slab_gap_eV": 2.949, "highest_filled_state_shares": {"O": 0.85, "Si": 0.0, "Hf": 0.02, "Rb": 0.02, "Bi": 0.1}, "lowest_empty_state_shares": {"O": 0.68, "Si": 0.26, "Hf": 0.0, "Rb": 0.01, "Bi": 0.04}, "threshold_shift_V": -1.809, "largest_force_left_eV_per_angstrom": 0.107, "dopants": {"Bi": {"effective_coordination_number": 3.24, "oxygen_bond_angstrom": 2.15, "share_of_its_oxygens_on_Si": 0.23, "share_of_its_oxygens_on_Hf": 0.69}, "Rb": {"effective_coordination_number": 5.86, "oxygen_bond_angstrom": 2.949, "share_of_its_oxygens_on_Si": 0.45, "share_of_its_oxygens_on_Hf": 0.55}}, "Si_O_Si_bridges": 46, "oxygens_on_one_Si": 4, "O_O_bonds": 0}, "structure_from_the_learned_potentials": {"cell_angstrom": [10.5, 10.5, 30.0], "elements": "O O Si Si Si O O O Si O O Si O O Si O Si O Si Si O O O O O Si O Si O O O O Si O Si Si O O Si O O O O Si O O O O O O Si O O Si O O O O O O Si O Si O Si Si O O O Si Si O O O O O O O Hf O O Hf O Hf O Hf Hf O Hf O Hf Hf O O Hf O O O Hf O O O O O O Hf O O Hf O O Hf O O Hf O Hf O Hf O Hf Hf Hf O Hf O Hf O O O Hf O O O O O O O O O Hf O O Hf Rb O Bi O Rb O Bi O Bi Bi O O Rb O O Rb", "tags": "1110001110011001101110100001111000000010001001111010111100111110101110002211112111212211122112112221222112211121111121111221221112121211221111121111111111111111", "positions_angstrom": [[4.336, 9.11, 10.646], [9.563, 0.681, 10.865], [0.928, 6.414, 11.003], [5.177, 0.056, 7.008], [10.236, 8.836, 7.394], [8.065, 0.122, 8.707], [2.652, 3.53, 12.464], [1.762, 0.039, 10.801], [3.548, 2.519, 13.377], [1.141, 4.42, 7.787], [4.697, 5.555, 5.827], [1.263, 3.366, 11.664], [2.652, 10.432, 19.244], [2.021, 5.082, 5.423], [1.091, 3.98, 6.221], [2.354, 7.111, 11.416], [3.585, 8.135, 11.758], [6.965, 6.523, 6.971], [9.067, 10.051, 9.827], [4.854, 4.62, 9.634], [1.018, 6.377, 9.404], [5.476, 10.496, 8.571], [8.204, 6.74, 9.419], [4.266, 1.364, 6.609], [8.49, 2.088, 6.978], [3.159, 6.142, 5.953], [2.283, 10.496, 5.637], [4.928, 0.048, 10.069], [0.11, 2.495, 12.425], [1.53, 2.606, 10.241], [5.4, 5.825, 10.575], [9.384, 10.019, 6.598], [2.674, 8.983, 6.151], [4.204, 9.258, 6.728], [2.622, 1.268, 6.621], [8.585, 3.684, 6.634], [8.774, 4.814, 7.815], [2.877, 6.382, 7.54], [2.245, 1.23, 9.778], [6.706, 0.15, 6.402], [2.934, 7.616, 5.269], [1.292, 8.655, 6.983], [7.834, 10.355, 16.323], [8.154, 0.487, 7.129], [1.854, 2.555, 6.043], [8.271, 8.995, 10.778], [3.224, 4.758, 9.525], [3.553, 3.008, 14.881], [5.334, 3.244, 10.299], [9.471, 7.399, 7.201], [5.977, 2.322, 11.457], [7.084, 4.106, 6.044], [7.414, 6.902, 11.944], [9.897, 0.998, 12.438], [6.076, 0.722, 11.018], [4.796, 7.362, 12.522], [10.009, 3.853, 5.788], [5.543, 4.683, 8.191], [2.85, 9.107, 12.832], [7.345, 2.868, 14.854], [8.509, 7.403, 10.845], [6.065, 5.085, 13.151], [1.989, 10.421, 12.424], [2.164, 1.002, 8.181], [5.903, 6.239, 12.055], [2.068, 5.464, 8.604], [7.46, 2.847, 11.782], [3.809, 1.208, 10.13], [4.247, 5.35, 17.101], [8.352, 6.4, 7.833], [6.032, 5.204, 6.717], [10.206, 9.215, 8.974], [9.43, 3.381, 23.086], [1.924, 10.241, 22.467], [10.071, 1.773, 21.21], [10.031, 7.149, 11.421], [4.764, 1.444, 21.157], [1.446, 3.912, 18.738], [3.366, 8.642, 22.916], [0.737, 4.892, 11.531], [7.51, 4.72, 20.755], [8.472, 5.338, 18.985], [10.008, 8.725, 24.731], [5.837, 3.818, 21.577], [1.955, 1.646, 24.392], [3.136, 1.605, 22.729], [3.976, 1.535, 19.334], [5.072, 5.745, 21.879], [8.636, 1.47, 15.542], [4.184, 3.423, 22.882], [8.741, 1.462, 22.882], [0.886, 0.211, 20.626], [0.523, 8.799, 20.169], [6.865, 4.797, 23.627], [6.006, 10.415, 21.808], [9.518, 3.457, 19.346], [9.821, 7.075, 22.845], [7.267, 7.788, 24.657], [5.992, 6.661, 23.706], [2.92, 8.155, 21.056], [9.935, 10.216, 22.591], [1.559, 3.597, 22.593], [2.035, 8.693, 24.546], [7.094, 2.047, 21.838], [4.209, 8.791, 17.301], [0.681, 6.968, 24.306], [1.778, 6.857, 22.607], [2.206, 1.898, 20.796], [6.24, 7.545, 20.663], [2.419, 5.09, 20.816], [1.947, 5.072, 24.615], [10.397, 3.356, 17.408], [5.104, 0.654, 15.606], [0.487, 10.383, 12.991], [5.876, 9.932, 16.891], [0.435, 8.577, 16.85], [8.774, 5.285, 22.847], [10.491, 2.204, 15.741], [0.751, 3.558, 20.672], [7.328, 7.119, 19.002], [1.084, 6.818, 20.555], [3.078, 5.218, 22.907], [0.566, 3.43, 24.287], [9.693, 5.053, 17.078], [8.437, 8.584, 23.252], [9.95, 1.464, 24.574], [3.483, 8.496, 19.144], [10.278, 5.202, 21.247], [5.192, 9.254, 20.054], [7.434, 10.378, 23.25], [3.347, 4.871, 18.863], [9.971, 5.255, 24.627], [2.798, 1.087, 13.161], [5.451, 8.433, 22.469], [7.496, 6.925, 22.236], [2.257, 6.79, 18.845], [3.996, 6.808, 23.967], [4.362, 0.065, 23.154], [4.717, 3.698, 19.865], [8.511, 2.361, 17.375], [5.866, 6.539, 17.527], [3.478, 2.737, 17.785], [7.055, 4.994, 17.6], [0.742, 10.314, 24.18], [6.425, 9.756, 13.425], [9.957, 6.697, 19.233], [7.947, 4.089, 13.362], [5.603, 0.905, 18.316], [2.091, 0.31, 16.216], [4.792, 6.721, 19.297], [8.41, 1.578, 19.344], [10.291, 0.641, 18.885], [5.096, 2.805, 16.347], [9.661, 8.746, 18.396], [7.536, 9.199, 21.057], [6.465, 7.963, 16.279], [2.384, 6.975, 15.824], [8.736, 0.908, 13.51], [5.041, 2.346, 12.772], [9.0, 7.31, 15.305]]}, "structure_after_r2SCAN": {"cell_angstrom": [10.5, 10.5, 30.0], "elements": "O O Si Si Si O O O Si O O Si O O Si O Si O Si Si O O O O O Si O Si O O O O Si O Si Si O O Si O O O O Si O O O O O O Si O O Si O O O O O O Si O Si O Si Si O O O Si Si O O O O O O O Hf O O Hf O Hf O Hf Hf O Hf O Hf Hf O O Hf O O O Hf O O O O O O Hf O O Hf O O Hf O O Hf O Hf O Hf O Hf Hf Hf O Hf O Hf O O O Hf O O O O O O O O O Hf O O Hf Rb O Bi O Rb O Bi O Bi Bi O O Rb O O Rb", "tags": "1110001110011001101110100001111000000010001001111010111100111110101110002211112111212211122112112221222112211121111121111221221112121211221111121111111111111111", "positions_angstrom": [[4.306, 9.134, 10.599], [9.539, 0.691, 10.886], [0.924, 6.446, 10.985], [5.177, 0.056, 7.008], [10.236, 8.836, 7.394], [8.065, 0.122, 8.707], [2.676, 3.564, 12.377], [1.748, 0.086, 10.803], [3.522, 2.584, 13.375], [1.141, 4.42, 7.787], [4.697, 5.555, 5.827], [1.263, 3.395, 11.629], [2.569, 10.581, 19.345], [2.021, 5.082, 5.423], [1.091, 3.98, 6.221], [2.339, 7.16, 11.394], [3.57, 8.184, 11.743], [6.965, 6.523, 6.971], [9.068, 10.062, 9.842], [4.853, 4.632, 9.644], [1.023, 6.395, 9.382], [5.476, 10.496, 8.571], [8.2, 6.738, 9.409], [4.266, 1.364, 6.609], [8.49, 2.088, 6.978], [3.159, 6.142, 5.953], [2.283, 10.496, 5.637], [4.918, 0.075, 10.072], [0.126, 2.521, 12.397], [1.508, 2.644, 10.189], [5.386, 5.86, 10.551], [9.384, 10.019, 6.598], [2.674, 8.983, 6.151], [4.204, 9.258, 6.728], [2.622, 1.268, 6.621], [8.585, 3.684, 6.634], [8.774, 4.814, 7.815], [2.877, 6.382, 7.54], [2.237, 1.262, 9.781], [6.706, 0.15, 6.402], [2.934, 7.616, 5.269], [1.292, 8.655, 6.983], [7.625, 10.543, 16.335], [8.154, 0.487, 7.129], [1.854, 2.555, 6.043], [8.25, 8.998, 10.751], [3.224, 4.763, 9.509], [3.486, 3.166, 14.839], [5.315, 3.26, 10.31], [9.471, 7.399, 7.201], [5.963, 2.343, 11.478], [7.084, 4.106, 6.044], [7.404, 6.903, 11.921], [9.877, 1.042, 12.468], [6.058, 0.744, 11.02], [4.793, 7.417, 12.487], [10.009, 3.853, 5.788], [5.543, 4.683, 8.191], [2.86, 9.173, 12.806], [7.262, 2.95, 14.859], [8.497, 7.413, 10.838], [6.02, 5.114, 13.123], [1.97, 10.477, 12.435], [2.164, 1.002, 8.181], [5.88, 6.274, 12.04], [2.068, 5.464, 8.604], [7.439, 2.884, 11.782], [3.804, 1.239, 10.103], [4.116, 5.499, 17.17], [8.352, 6.4, 7.833], [6.032, 5.204, 6.717], [10.206, 9.215, 8.974], [9.369, 3.557, 23.161], [1.863, 10.418, 22.542], [9.998, 1.95, 21.27], [10.023, 7.172, 11.392], [4.728, 1.606, 21.218], [1.369, 4.079, 18.82], [3.306, 8.818, 22.99], [0.736, 4.925, 11.502], [7.313, 4.929, 20.653], [8.344, 5.512, 18.952], [9.947, 8.901, 24.805], [5.749, 3.964, 21.632], [1.894, 1.823, 24.467], [3.074, 1.781, 22.804], [3.866, 1.72, 19.42], [5.007, 5.918, 21.946], [8.555, 1.603, 15.619], [4.123, 3.6, 22.957], [8.68, 1.638, 22.956], [0.829, 0.371, 20.704], [0.398, 8.97, 20.26], [6.804, 4.974, 23.701], [5.946, 10.546, 21.883], [9.423, 3.65, 19.4], [9.76, 7.251, 22.92], [7.206, 7.964, 24.732], [5.931, 6.838, 23.78], [2.827, 8.348, 21.139], [9.874, 10.392, 22.666], [1.498, 3.773, 22.667], [1.974, 8.869, 24.621], [7.063, 2.285, 21.901], [4.082, 8.89, 17.377], [0.62, 7.144, 24.38], [1.717, 7.033, 22.682], [2.144, 2.079, 20.868], [6.168, 7.64, 20.735], [2.323, 5.286, 20.892], [1.886, 5.248, 24.69], [10.349, 3.452, 17.489], [4.863, 0.794, 15.676], [0.464, 10.407, 12.989], [5.696, 10.102, 16.954], [0.04, 8.753, 16.909], [8.713, 5.461, 22.922], [10.428, 2.303, 15.819], [0.671, 3.729, 20.758], [7.199, 7.32, 18.99], [0.956, 6.998, 20.658], [3.017, 5.394, 22.981], [0.505, 3.606, 24.361], [9.709, 5.159, 17.079], [8.376, 8.761, 23.327], [9.889, 1.641, 24.649], [3.412, 8.651, 19.254], [10.183, 5.368, 21.319], [5.141, 9.362, 20.115], [7.373, 10.554, 23.325], [3.256, 5.082, 18.972], [9.91, 5.432, 24.702], [2.749, 1.158, 13.167], [5.39, 8.609, 22.543], [7.434, 7.081, 22.303], [2.129, 6.982, 18.939], [3.935, 6.984, 24.042], [4.301, 0.242, 23.228], [4.568, 3.832, 19.928], [8.428, 2.517, 17.429], [5.704, 6.755, 17.538], [3.33, 2.821, 17.793], [7.0, 5.289, 17.468], [0.681, 10.491, 24.255], [6.3, 9.902, 13.592], [9.802, 6.875, 19.306], [7.911, 4.136, 13.372], [5.462, 1.049, 18.378], [1.906, 0.335, 16.351], [4.677, 6.836, 19.375], [8.357, 1.76, 19.446], [10.244, 0.853, 18.954], [4.925, 2.938, 16.407], [9.419, 8.931, 18.571], [7.479, 9.33, 21.145], [6.292, 8.153, 16.256], [1.85, 6.891, 16.17], [8.726, 1.008, 13.549], [5.018, 2.35, 12.784], [8.746, 7.336, 15.431]]}, "run_times": ["melt and quench of 2 cells with the learned potential PET-MAD, 64 runs (160 atoms): 1,852 to 6,949 s each on 4 vCPUs (AMD EPYC, Intel Xeon).", "r²SCAN relaxation, 125 runs (160 atoms): 99 to 931 s each on 16 vCPUs (AMD EPYC, Intel Xeon).", "HSE06 single point, 3 runs (160 atoms): 389 to 431 s each on 16 vCPUs (AMD EPYC)."]}